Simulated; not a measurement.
{"formula": "HoB2", "space_group": "P6/mmm", "property": "relaxed structure and ground state", "method": {"name": "vdW-DF-cx", "program": "VASP 6.6.1", "in_general": "The crystal is relaxed with density functional theory in VASP, a plane-wave PAW code, using vdW-DF-cx, a nonlocal van der Waals functional, with spin. DFT starts from a learned potential's guess (PET-MAD or PET-OMat) where that lies near the starting structure, and from the starting structure too where the guess goes far. A few collinear magnetic orders are tried wherever a moment survives, and the relaxation keeps the starting symmetry unless such an order lowers it. All this is at 0 K, for perfectly ordered crystals, without zero-point energy, spin–orbit coupling or a Hubbard U. VASP gives the energies, forces and stresses, and our own optimiser moves the atoms and the cell, with the stress corrected for the finite cutoff.", "caveats": ["Holding 4f in the core can leave false steps in formation energy against La and Lu, which keep it in the valence. We haven't measured them in vdW-DF-cx. A frozen 4f shell overstates the lanthanides' contraction. In our r²SCAN tests against measured cells, insulators' volumes were typically 2% too large with Pr or Nd and 1 to 2% too small with Dy to Tm, against 0.5% too large with Y, La or Lu.", "Our PAW files hold the 4f electrons of Ho in the core, as those of a trivalent ion, so its 4f moments and levels are left out unless a method treats that shell by name."]}, "notes": ["Ho is calculated as trivalent, with its 4f electrons held in the core, so their moment and levels are left out.", "Holding 4f in the core can leave false steps in formation energy against La and Lu, which keep it in the valence. We haven't measured them in vdW-DF-cx. A frozen 4f shell overstates the lanthanides' contraction. In our r²SCAN tests against measured cells, insulators' volumes were typically 2% too large with Pr or Nd and 1 to 2% too small with Dy to Tm, against 0.5% too large with Y, La or Lu."], "structure": {"cell": {"a": 3.271, "c": 3.809}, "sites": [["Ho", "1a", 0, 0, 0], ["B", "2d", "1/3", "2/3", 0.5]], "relaxed_in": "vdW-DF-cx", "starting_structure": "a measured one from the Crystallography Open Database", "before_relaxation": {"space_group": "P6/mmm", "cell": {"a": 3.281, "c": 3.813}, "sites": [["Ho", "1a", 0, 0, 0], ["B", "2d", "1/3", "2/3", 0.5]]}}, "values": {"volume_Å3_per_atom": 11.76, "density_g_per_cm3": 8.78, "formation_energy_eV_per_atom": -0.695, "band_gap_eV": 0.0, "magnetic_order_without_4f_moments": "none"}, "measured": ["Measured at an unlisted temperature: a = 3.281 Å and c = 3.813 Å (Institute of Physics, Conference Series 37, 255, 1978; COD 1510717). The relaxed volume is 0.7% smaller."], "notes_on_the_results": {"notes": ["Relaxed HoB₂: space group P6/mmm, 3 atoms in the primitive cell, 11.76 Å³ per atom, 8.78 g/cm³", "Neighbours: Ho has 12 B at 2.68 Å and 6 Ho at 3.27 Å. B has 3 B at 1.89 Å and 6 Ho at 2.68 Å.", "Formation energy: −0.695 eV per atom, from hcp Ho (space group P6_3/mmc) and α-rhombohedral B (space group R-3m).", "Magnetism: no moments. No lower state came from starting with parallel spins. Ho's 4f moment is left out, since its 4f electrons are held in the core.", "Band gap (vdW-DF-cx): none, so it is a metal. The density of states at the Fermi level, averaged over about 0.1 eV, is 0.32 per eV per atom."]}, "run_times": {"this_calculation": ["VASP, vdW-DF-cx single point, 3 runs (3 atoms, light settings): from 9 s (900 k-points) to 22 s (900 k-points, spin-polarised) on 16 vCPUs (AMD EPYC), summing to 43 s.", "The learned potential PET-OMat, finite-difference Hessian to precondition DFT's relaxation, 2 runs (3 atoms): 7 to 9 s each on 4 vCPUs (Intel Xeon).", "VASP, vdW-DF-cx relaxation, 2 runs (3 atoms, 3 steps): 22 s (648 k-points) and 53 s (3,584 k-points) on 16 vCPUs (AMD EPYC).", "VASP, vdW-DF-cx single point with band energies (3 atoms, 1,440 k-points, bands at 248 k-points): 51 s on 16 vCPUs (AMD EPYC).", "Together these used 46 vCPU-minutes."]}}